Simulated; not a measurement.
{"formula": "Ca2P6O17", "space_group": "P2_1", "property": "refractive index and optical absorption", "method": {"name": "r²SCAN by independent particles, moved to HSE06's gap, without excitons, local fields, phonons or spin–orbit coupling", "program": "dft", "known_error": "In our tests on 54 crystals with direct gaps over 1.2 eV, it missed the refractive index measured below the gap by 3% on average, while Abbe numbers were about a quarter too high, and absorption near the edge was often only half the measured."}, "notes": ["The onsets share the error of HSE06's gap. In our tests on 19 crystals other than halides to which it gave over 6 eV, HSE06 missed the measured gap, mostly an edge of absorption, by 0.65 eV on average, and was usually too narrow.", "The remaining notes are on the crystal's structure and ground state.", "The gap in r²SCAN is typically 20 to 30% too narrow, by our tests."], "values": {"refractive_index_at_long_wavelengths": 1.51, "electronic_permittivity": 2.28, "refractive_index_at_589_nm": 1.52, "refractive_index_at_589_nm_by_polarisation": {"along b": 1.51, "at 10° from c": 1.51, "at 11° from a": 1.54}, "birefringence_at_long_wavelengths": 0.029, "birefringence_at_589_nm": 0.03, "abbe_number": 80, "onset_of_direct_absorption_at_1_per_μm_eV": 8.15, "onset_above_band_gap_eV": 0.77, "onset_of_direct_absorption_at_10_per_μm_eV": 9.29, "direct_absorption_at_589_nm_per_μm": 0, "efficiency_of_an_ideal_solar_cell_0.5_μm_thick_by_direct_absorption_percent": 0.0}, "measured": ["Measured on Ca2P6O17 (phase not stated): refractive index 1.477 (at 589 nm, least principal value).", "Measured on Ca2P6O17 (phase not stated): refractive index 1.511 (at 589 nm, middle principal value)."], "structure": {"cell": {"a": 5.774, "b": 18.264, "c": 7.661, "beta": 111.13}, "sites": [["Ca", "2a", 0.0931, 0, 0.1097], ["Ca", "2a", 0.0951, 0.6457, 0.6044], ["P", "2a", 0.2741, 0.4062, 0.3307], ["P", "2a", 0.2811, 0.2407, 0.8286], ["P", "2a", 0.3115, 0.394, 0.7265], ["P", "2a", 0.3165, 0.2518, 0.2244], ["P", "2a", 0.4742, 0.0436, 0.5629], ["P", "2a", 0.4918, 0.603, 0.0466], ["O", "2a", 0.069, 0.4384, 0.1757], ["O", "2a", 0.0736, 0.2116, 0.6703], ["O", "2a", 0.1013, 0.4097, 0.7867], ["O", "2a", 0.1106, 0.2314, 0.2851], ["O", "2a", 0.1962, 0.3855, 0.5001], ["O", "2a", 0.2023, 0.2598, 0.9981], ["O", "2a", 0.2263, 0.0587, 0.4152], ["O", "2a", 0.2363, 0.585, 0.9145], ["O", "2a", 0.2907, 0.0897, 1.0075], ["O", "2a", 0.2962, 0.5708, 0.4575], ["O", "2a", 0.3942, 0.3365, 0.281], ["O", "2a", 0.4081, 0.3109, 0.7859], ["O", "2a", 0.4479, 0.7111, 0.7187], ["O", "2a", 0.465, 0.9405, 0.2174], ["O", "2a", 0.4556, 0.0651, 0.7575], ["O", "2a", 0.4854, 0.6889, 0.0998], ["O", "2a", 0.4878, 0.9554, 0.5898]], "relaxed_in": "r²SCAN", "starting_structure": "a calculated one from the Materials Project"}, "ground_state": {"method": "r²SCAN", "program": "dft", "energy_above_hull_meV_per_atom": 3, "magnetic_order": "none"}, "notes_on_the_results": {"notes": ["Every transition is moved up by 1.14 eV, which makes the least direct gap 7.42 eV, as in HSE06. The band gap in HSE06 is 7.39 eV, and without phonons nothing is absorbed between the two.", "The transition across r²SCAN's least direct gap, at Γ, is weak: its Kane energy 2|p|²/m is 0.03 eV, as a mean over polarisations. That is summed over the 2 transitions within about 0.03 eV of the lowest. The first transition at that point whose mean Kane energy is 1 eV or more lies 1.58 eV higher.", "Direct absorption that is under 1 per μm, but can still matter in a thick piece, begins at the least direct gap of 7.42 eV.", "Some polarisation reaches 1 per μm at 8.06 eV, and at 8.25 eV all of them do, a spread of 0.19 eV. The first polarisation lies along b and the last perpendicular to the ab plane, 90° apart.", "Up to 14 eV, the mean ε₂, smoothed by 0.1 eV, has a peak of 2.8 at 11.3 eV."]}, "run_times": {"this_property": ["HSE06 single point with band energies (50 atoms, 10 k-points, bands at 6 k-points): 36 s on 32 vCPUs (AMD EPYC).", "r²SCAN single point with independent-particle optics (50 atoms, 24 k-points, 12-point k-mesh for the optics, 340 bands, k·p interpolation between the k-points): 75 s on 16 vCPUs (AMD EPYC).", "r²SCAN single point with independent-particle optics (50 atoms, 24 k-points, 1 k-point for the optics, 126 empty bands): 49 s on 16 vCPUs (AMD EPYC).", "Together these used 52 vCPU-minutes."]}}